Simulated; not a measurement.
{"formula": "NiAl2O4", "space_group": "P4_122", "property": "refractive index and optical absorption", "method": {"name": "r²SCAN+U by independent particles, moved to HSE06's gap, without excitons, local fields, phonons or spin–orbit coupling", "program": "dft", "known_error": "We have no test on magnets, and in our tests on 54 other crystals with direct gaps over 1.2 eV, it missed the refractive index measured below the gap by 3% on average."}, "notes": ["In a magnet one shift for all transitions is crude, and those within an ion's own shell, which colour many such crystals, are missing.", "The onsets share the error of HSE06's gap. In our tests on 44 magnetic insulators of 3d metals, HSE06 missed the measured gap, mostly an edge of absorption, by 0.7 eV on average, and was usually too wide.", "The remaining notes are on the crystal's structure and ground state.", "In our tests on oxides of divalent Mn or Ni, the gap in r²SCAN with a U was mostly too narrow, by up to 1.8 eV.", "r²SCAN+U can choose the wrong magnetic order, or give one to a crystal that really has none."], "structure": {"cell": {"a": 5.699, "c": 7.998}, "sites": [["Ni", "4a", 0, 0.247, 0], ["Al", "4b", 0.5, 0.2457, 0], ["Al", "4c", 0.2551, 0.2551, 0.375], ["O", "8d", 0.0103, 0.2671, 0.7428], ["O", "8d", 0.2662, 0.4915, 0.9883]], "relaxed_in": "r²SCAN+U (U = 2.4 eV on Ni)", "starting_structure": "a calculated one from the Open Quantum Materials Database"}, "values": {"refractive_index_at_long_wavelengths": 1.79, "electronic_permittivity": 3.19, "refractive_index_at_589_nm": 1.81, "birefringence_at_long_wavelengths": 0.001, "birefringence_at_589_nm": 0.001, "abbe_number": 57, "onset_of_direct_absorption_at_1_per_μm_eV": 5.64, "onset_above_band_gap_eV": 0.08, "onset_of_direct_absorption_at_10_per_μm_eV": 5.86, "direct_absorption_at_589_nm_per_μm": 0, "efficiency_of_an_ideal_solar_cell_0.5_μm_thick_by_direct_absorption_percent": 0.0}, "measured": ["Measured on Ni(AlO2)2 (Fd-3m): refractive index 1.875 (at 589 nm)."], "ground_state": {"method": "r²SCAN+U", "program": "dft", "energy_above_hull_meV_per_atom": 0, "magnetic_order": "antiferromagnetic"}, "notes_on_the_results": {"notes": ["Every transition is moved up by 1.21 eV, which makes the least direct gap 5.61 eV, as in HSE06. The band gap in HSE06 is 5.56 eV, and without phonons nothing is absorbed between the two.", "The transition across r²SCAN+U's least direct gap is weak: its Kane energy 2|p|²/m is 0.04 eV, as a mean over polarisations (0.00 across c and 0.13 along c). The first transition at that point whose mean Kane energy is 1 eV or more lies 1.43 eV higher.", "The polarisations' onsets lie close together: their spread, from where one reaches 1 per μm to where all do, is 0.07 eV.", "Up to 13 eV, the mean ε₂, smoothed, has peaks of 1.1 at 6.0 eV, 2.3 at 7.7 eV and 2.1 at 9.1 eV."]}, "run_times": {"this_property": ["HSE06 single point with band energies (56 atoms, 3×3×3 k-mesh, bands at 2 k-points, spin-polarised): 2.4 min on 32 vCPUs (AMD EPYC).", "r²SCAN+U single point with independent-particle optics, 2 runs (56 atoms, 96 k-points, spin-polarised): 2.1 min (1 k-point for the optics, 123 empty bands) and 35 min (170 empty bands) on 16 vCPUs (AMD EPYC).", "Together these used 11 vCPU-hours."]}}